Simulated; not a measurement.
{"formula": "Cs2CeAsS3Cl2", "space_group": "Pnma", "property": "refractive index and optical absorption", "method": {"name": "r²SCAN+rVV10 by independent particles, moved to HSE06's gap, without excitons, local fields, phonons or spin–orbit coupling", "program": "dft", "known_error": "We have no test on magnets, and in our tests on 54 other crystals with direct gaps over 1.2 eV, it missed the refractive index measured below the gap by 3% on average."}, "notes": ["Spin–orbit coupling, which is left out, splits a partly filled f shell, and may change the gap and this spectrum markedly.", "The onsets share the error of HSE06's gap. We have no test on such magnets, and in our tests on 44 magnetic insulators of 3d metals HSE06 missed the measured gap by 0.7 eV on average.", "The remaining notes are on the crystal's structure and ground state.", "r²SCAN leaves the 4f electron of trivalent Ce at the Fermi level, which can make an insulator a metal. A partly filled 4f shell has several states in r²SCAN, and a calculation can end in one that is up to 0.1 eV per atom above the lowest.", "r²SCAN+rVV10 can choose the wrong magnetic order, or give one to a crystal that really has none."], "caution": "The crystal's structure or ground state is in some doubt; see the notes after the results.", "structure": {"cell": {"a": 17.655, "b": 6.579, "c": 9.362}, "sites": [["Cs", "4c", 0.0712, 0.25, 0.0415], ["Cs", "4c", 0.2797, 0.25, 0.3388], ["Ce", "4c", 0.4401, 0.25, 0.934], ["As", "4c", 0.1368, 0.25, 0.6282], ["S", "4c", 0.0914, 0.25, 0.4044], ["S", "8d", 0.062, 0.5049, 0.7007], ["Cl", "4c", 0.2787, 0.25, 0.9707], ["Cl", "4c", 0.3918, 0.25, 0.6411]], "relaxed_in": "r²SCAN+rVV10", "starting_structure": "a calculated one from the Materials Project"}, "values": {"refractive_index_at_long_wavelengths": 1.94, "electronic_permittivity": 3.77, "refractive_index_at_589_nm": 1.99, "refractive_index_at_589_nm_by_polarisation": {"along a": 1.94, "along b": 2.05, "along c": 1.97}, "birefringence_at_long_wavelengths": 0.09, "birefringence_at_589_nm": 0.107, "abbe_number": 26, "onset_of_direct_absorption_at_1_per_μm_eV": 3.03, "onset_above_band_gap_eV": 0.01, "onset_of_direct_absorption_at_10_per_μm_eV": 4.73, "direct_absorption_at_589_nm_per_μm": 0, "efficiency_of_an_ideal_solar_cell_0.5_μm_thick_by_direct_absorption_percent": 2.2}, "ground_state": {"method": "r²SCAN+rVV10", "program": "dft", "energy_above_hull_meV_per_atom": 9, "magnetic_order": "ferromagnetic", "kind_of_order_is_decided_in_this_method": false}, "notes_on_the_results": {"notes": ["Every transition is moved up by 2.09 eV, which makes the least direct gap 3.02 eV, as in HSE06. That is also its band gap.", "The transition across r²SCAN+rVV10's least direct gap, at Γ, is weak: its Kane energy 2|p|²/m is 0.01 eV, as a mean over polarisations (0.00 along a, 0.03 along b and 0.00 along c). Several states lie at each end, and the Kane energy is summed over those at one end. The first transition at that point whose mean Kane energy is 1 eV or more lies 1.74 eV higher.", "The polarisations' onsets lie close together: their spread, from where one reaches 1 per μm to where all do, is 0.07 eV.", "Up to 10 eV, the mean ε₂, smoothed by 0.1 eV, has peaks of 6.1 at 8.7 eV and 6.2 at 9.6 eV.", "Sunlight (AM1.5G) offers 1.8 mA/cm² above the band gap of 3.02 eV, of which a film 500 nm thick on a mirror, with no reflection at its front, absorbs 0.9. With only the radiative loss of a perfect absorber with that gap, a film's efficiency would be 2.2%. That is as uncertain as the absorption near the edge.", "The shift exceeds the gap that it corrects, so the strength of the absorption near the edge is uncertain. Where that absorption is strong, the index is uncertain too, even at long wavelengths. In a magnet one shift for all transitions is crude, and those within an ion's own shell, which colour many such crystals, are missing. Local fields, which are strong in a molecule or a molecular ion, would lower the index most along its bonds, and can halve the birefringence. r²SCAN+rVV10 misplaces the f levels of Ce, so the transitions from or to them are unreliable.", "The remaining notes are on the crystal's structure and ground state.", "The magnetic order is undecided, since the runs disagree on how the lowest states rank.", "The magnetic order is in doubt, since the runs that ranked the orders may have filled the orbitals differently.", "Beside the open 4f shell of trivalent Ce, the gap in r²SCAN+rVV10 usually opens at the 4f levels, and one of this size was typically a third of HSE06's in our tests."]}, "run_times": {"this_property": ["HSE06 single point with band energies (36 atoms, 6 k-points, bands at 6 k-points, spin-polarised): 27 min on 32 vCPUs (AMD EPYC).", "r²SCAN+rVV10 single point with independent-particle optics, 2 runs (36 atoms, 40 k-points, spin-polarised): 9.7 min (1 k-point for the optics, 105 empty bands) and 44 min (237 empty bands, k·p interpolation between the k-points) on 32 vCPUs.", "Together these used 43 vCPU-hours."]}}